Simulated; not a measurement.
{"formula": "HoCoB5O10", "space_group": "P2_1/c", "property": "relaxed structure and formation energy", "method": {"name": "r²SCAN+U (U = 2.3 eV on Co)", "program": "our DFT code", "known_error": "On oxides and halides with a U in our tests, it missed measured formation enthalpies by 0.03 eV per atom and volumes by 1% on average. Its competing phases and elements may have used any of our builds. Put on one zero, their energies agreed within 0.13 meV per atom in nine of ten, but about one magnetic run in fifty ended in another state."}, "notes": ["A learned potential took the relaxation's first steps, and DFT finished it. No distortion of lower symmetry was looked for, except any that an order of spins or orbitals brings, so the crystal may be unstable against one.", "The hull is built from a list of measured and predicted phases of these elements, in the same method. Most of those were relaxed by a learned potential and then loosely by DFT, which in a few left the potential's cell as it was.", "The energies of the metals with a U, and of O₂, F₂ and Cl₂, each have a shift that is fitted to measured formation enthalpies.", "A label such as B1 counts that element's sites, in the structure's order.", "Our list of phases has no other structure of this formula, so none was compared.", "Ho is calculated as trivalent, with its 4f electrons held in the core, so their moment and levels are left out. Its PAW file is pslibrary's, regenerated with an added f projector that was set by agreement with VASP.", "Holding 4f in the core leaves false steps in formation energy from one lanthanide to the next. In our tests against measurement, and relative to La₂O₃, the sesquioxides in plain r²SCAN are bound too weakly by 0.4 eV for each Pr, 0.25 for Nd and 0.1 for Sm, and too strongly by up to 0.1 for Tb to Er and 0.2 for Tm. Gd's and Lu's, with 4f in the valence, are 0.15 and 0.2 too weak on that scale. The steps are smaller in alloys. The energy above the hull mostly cancels these steps. A frozen 4f shell overstates the lanthanides' contraction. In our r²SCAN tests against measured cells, insulators' volumes were typically 2% too large with Pr or Nd and 1 to 2% too small with Dy to Tm, against 0.5% too large with Y, La or Lu.", "In our tests on oxides, the gap in r²SCAN with a U missed measured ones by 0.5 eV on average, and was about as often too wide as too narrow.", "r²SCAN+U can choose the wrong magnetic order, or give one to a crystal that really has none."], "caution": "Some of these results are doubtful; see the notes after them.", "values": {"formation_energy_eV_per_atom": -2.774, "energy_above_hull_meV_per_atom": 2, "band_gap_eV": 3.93, "gap_is_direct": true, "least_direct_gap_eV": 3.93, "density_g_per_cm3": 4.83, "volume_Å3_per_atom": 8.85, "magnetic_order_without_4f_moments": "ferromagnetic", "kind_of_order_is_decided_in_this_method": false, "net_moment_without_4f_moments_μB_per_formula_unit": 3.0, "dimensions_of_bonding": 3, "is_polar": false, "nearest_neighbours_Å": {"B–O": 1.34, "Co–O": 2.05, "Ho–O": 2.24}, "neighbours": {"Ho": "10 O at 2.24 to 2.85 Å", "Co": "6 O at 2.05 to 2.38 Å", "B1, B3 and B4": "4 O at 1.46 to 1.50 Å", "B2 and B5": "3 O at 1.34 to 1.39 Å", "O1 and O7": "2 B at 1.37 to 1.46 Å (121 to 122° apart) and 1 Ho at 2.36 to 2.44 Å", "O2": "2 B at 1.47 and 1.48 Å (124° apart) and 2 Ho at 2.51 and 2.71 Å", "O3": "1 B at 1.34 Å and 2 Ho at 2.24 and 2.30 Å", "O4": "2 B at 1.47 and 1.48 Å (121° apart), 1 Ho at 2.37 Å and 1 Co at 2.38 Å", "O5": "2 B at 1.49 and 1.50 Å (121° apart), 1 Co at 2.15 Å and 1 Ho at 2.85 Å", "O6 and O10": "2 B at 1.36 to 1.49 Å (120 to 124° apart) and 1 Co at 2.06 to 2.08 Å", "O8": "2 B at 1.36 and 1.50 Å (122° apart) and 1 Ho at 2.75 Å", "O9": "1 B at 1.37 Å, 2 Co at 2.05 and 2.15 Å and 1 Ho at 2.38 Å"}, "shortest_distances_of_other_pairs_Å": {"Ho–B": 2.7, "Co–Co": 3.23, "Ho–Co": 3.48, "Ho–Ho": 3.96}, "lowest_mixture_of_other_formulas": [{"formula": "HoB3O6", "space_group": "Pnma", "share_of_atoms": 0.588, "formation_energy_eV_per_atom": -3.099, "structure_is_from": "the Materials Project"}, {"formula": "Co4B6O13", "space_group": "I-43m", "share_of_atoms": 0.271, "formation_energy_eV_per_atom": -2.239, "structure_is_from": "the Materials Project"}, {"formula": "CoB4O7", "space_group": "Pbca", "share_of_atoms": 0.141, "formation_energy_eV_per_atom": -2.457, "structure_is_from": "the Materials Project"}], "energy_above_that_mixture_meV_per_atom": 2}, "measured": ["Measured at an unlisted temperature: a = 8.502 Å, b = 7.580 Å, c = 12.232 Å and β = 130.05° (Zhurnal Neorganicheskoi Khimii 23, 2332, 1978; COD 1511532). The relaxed volume is 0.2% smaller. In the measured cell, the relaxed fractional coordinates put every atom within 0.08 Å of its measured place.", "Measured: volume 8.87 Å³/atom (diffraction)."], "structure": {"cell": {"a": 8.484, "b": 7.591, "c": 12.187, "beta": 129.92}, "sites": [["Ho", "4e", 0.0589, 0.1843, 0.2418], ["Co", "4e", 0.4684, 0.5967, 0.8692], ["B", "4e", 0.0825, 0.6752, 0.6023], ["B", "4e", 0.151, 0.6024, 0.9893], ["B", "4e", 0.2801, 0.0325, 0.0569], ["B", "4e", 0.3356, 0.5729, 0.252], ["B", "4e", 0.4748, 0.188, 0.9097], ["O", "4e", 0.0245, 0.7322, 0.9764], ["O", "4e", 0.0999, 0.1113, 0.921], ["O", "4e", 0.114, 0.5564, 0.8686], ["O", "4e", 0.1874, 0.7038, 0.2258], ["O", "4e", 0.2295, 0.5281, 0.6481], ["O", "4e", 0.3053, 0.5325, 0.1201], ["O", "4e", 0.31, 0.0932, 0.7988], ["O", "4e", 0.3307, 0.6245, 0.5104], ["O", "4e", 0.4191, 0.1519, 0.4274], ["O", "4e", 0.4589, 0.1478, 0.1416]], "relaxed_in": "r²SCAN+U (U = 2.3 eV on Co)", "before_relaxation": {"source": "a measured one from the Crystallography Open Database", "space_group": "P2_1/c", "cell": {"a": 8.502, "b": 7.58, "c": 12.232, "beta": 130.05}, "sites": [["Ho", "4e", 0.056, 0.1828, 0.2397], ["Co", "4e", 0.4666, 0.5944, 0.8696], ["B", "4e", 0.0832, 0.6753, 0.6025], ["B", "4e", 0.1542, 0.6012, 0.9918], ["B", "4e", 0.2786, 0.0325, 0.0559], ["B", "4e", 0.3376, 0.5718, 0.2534], ["B", "4e", 0.4772, 0.1889, 0.9111], ["O", "4e", 0.0227, 0.73, 0.9772], ["O", "4e", 0.098, 0.1107, 0.9201], ["O", "4e", 0.1166, 0.5561, 0.8714], ["O", "4e", 0.1955, 0.7107, 0.2296], ["O", "4e", 0.2317, 0.5285, 0.6482], ["O", "4e", 0.3086, 0.5335, 0.1225], ["O", "4e", 0.3106, 0.0926, 0.7986], ["O", "4e", 0.3283, 0.6262, 0.5095], ["O", "4e", 0.4191, 0.1511, 0.4272], ["O", "4e", 0.4558, 0.1492, 0.1392]]}}, "notes_on_the_results": {"notes": ["Through its 10 O, Ho shares edges with 2 Ho, 1 Co and 5 B, and corners with 2 Co and 7 B. Through its 6 O, Co shares edges with 1 Ho, 1 Co and 2 B, and corners with 2 Ho and 6 B. Through its 3 to 4 O, each B shares edges with 0 to 2 Ho and 0 to 1 Co, and corners with 1 to 2 Ho, 0 to 2 Co and 2 to 4 B (B–O–B 120 to 124°).", "The formation energy is relative to hcp Ho (taken without spin, though weak 5d moments would lower that metal by about 20 meV per atom in r²SCAN with 4f frozen), Co's fitted energy, α-rhombohedral B and O₂'s fitted energy.", "The relaxed crystal is itself among the listed phases, one from the Materials Project, and the Materials Project or the COD lists a sample in its space group.", "The magnetic order is undecided, since the lowest states are too close to rank with confidence.", "Occupations of the d shells' natural orbitals, out of 1 for each spin, with U = 2.3 eV on Co: Co, majority 1.00 × 4, 0.99 and minority 1.00, 0.99, 0.12, 0.08, 0.03.", "The electrons with a U may settle in several states, and this is the lowest that a search found in this cell.", "The band gap is direct, at a point near k = (0.4, 0, −0.22). Both edges of the gap belong to the minority spin. The valence bands are as high at a point near k = (0.5, 0.38, 0), to within 0.01 eV. The conduction bands are as low at the zone-boundary point k = (0.5, 0, 0), to within 0.01 eV. Here k is in the reciprocal axes of the conventional cell."]}, "run_times": {"relaxation_and_ground_state": ["The learned potential PET-OMat, first guess at the structure, which DFT may not use (68 atoms): 20 s on 4 vCPUs (AMD EPYC).", "Our DFT code, r²SCAN+U single point, 24 runs: from 11 s (68 atoms, 3×3×3 k-mesh, light settings) to 2.8 min (68 atoms, 72 k-points, spin-polarised) on 16 vCPUs (AMD EPYC), summing to 17 min.", "Our DFT code, r²SCAN+U search for the lowest filling of the orbitals (68 atoms, 4 k-points, spin-polarised, light settings): 3.6 min on 16 vCPUs (AMD EPYC).", "Our DFT code, r²SCAN+U search for the lowest filling of the orbitals (68 atoms, 4 k-points, spin-polarised, light settings): 85 s on 4 vCPUs (AMD EPYC).", "Our DFT code, r²SCAN+U relaxation (68 atoms, 3×3×3 k-mesh, spin-polarised, 6 steps): 50 s on 16 vCPUs (AMD EPYC).", "Our DFT code, r²SCAN+U single point with band energies, 2 runs (68 atoms, 72 k-points, spin-polarised): 91 s (bands at 43 k-points) and 2.2 min (bands at 71 k-points) on 16 vCPUs (AMD EPYC).", "Together these used 6.8 vCPU-hours."]}}